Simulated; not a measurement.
{"formula": "BaAg2GeSe2S2", "space_group": "Fmm2", "property": "effective masses", "method": {"name": "r²SCAN+rVV10 without spin–orbit coupling or phonons, as the bare bands' conductivity masses, averaged over each edge's carriers at 300 K", "program": "The DFT code and BoltzTraP2 26.3.1"}, "notes": ["A carrier's mass is the harmonic mean over directions.", "The distance to the next band is the least at one k-point, among the states within 0.1 eV of the edge.", "Coordinates of k are in the reciprocal axes of the conventional cell.", "The remaining notes are on the crystal's structure and ground state.", "r²SCAN+rVV10 puts Cu's and Ag's filled d levels too high, so such a compound's gap is typically 0.6 to 1.1 eV too narrow, and can close."], "caution": "Some of these results are doubtful; see the notes after them.", "structure": {"cell": {"a": 9.748, "b": 9.984, "c": 8.125}, "sites": [["Ag", "8b", 0.25, 0.25, 0], ["Ba", "4a", 0, 0, 0.2325], ["Ge", "4a", 0, 0, 0.7245], ["Se", "8c", 0, 0.1941, 0.8888], ["S", "8d", 0.189, 0, 0.5727]], "relaxed_in": "r²SCAN+rVV10", "starting_structure": "a calculated one from the Open Quantum Materials Database"}, "values": {"electron_mass_mₑ": 0.2, "electron_masses_by_direction_mₑ": {"along b": 0.17, "along a": 0.18, "along c": 0.29}, "electron_density_of_states_mass_mₑ": 0.2, "effective_density_of_conduction_states_at_300_K_per_cm3": 2.3e+18, "conduction_bottom_at": "Γ", "distance_to_the_next_conduction_band_eV": 2.0, "hole_mass_mₑ": 0.5, "hole_masses_by_direction_mₑ": {"along b": 0.39, "along a": 0.43, "along c": 0.87}, "hole_density_of_states_mass_mₑ": 0.51, "effective_density_of_valence_states_at_300_K_per_cm3": 9.2e+18, "valence_top_at": "zone-boundary point k = (0, 0, 1)", "distance_to_the_next_valence_band_eV": 1.29}, "ground_state": {"method": "r²SCAN+rVV10", "program": "dft", "energy_above_hull_meV_per_atom": 9, "magnetic_order": "none"}, "notes_on_the_results": {"notes": ["The gap of these bands, 0.65 eV, is well under HSE06's with spin–orbit coupling, 1.24, so a light band's mass is probably too light."], "on_the_method": {"known_error": "These bands' gap is far from HSE06's, which our tests don't cover, and a light band's mass can then be off by a factor of two or more."}}, "run_times": {"this_property": ["r²SCAN+rVV10 single point with band energies (8 atoms, 5×5×5 k-mesh, bands at 58 k-points): 26 s on 4 vCPUs (Intel Xeon).", "r²SCAN+rVV10 single point with band energies, 5 runs (8 atoms, 5×5×5 k-mesh): from 6 s (bands at 161 k-points) to 17 s (bands at 118 k-points) on 16 vCPUs, summing to 55 s.", "BoltzTraP2, band interpolation and Boltzmann transport (8 atoms, 2 bands, 428 irreducible k-points): 11 s on 4 vCPUs (Intel Xeon).", "Together these used 17 vCPU-minutes."]}}